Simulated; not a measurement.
{"formula": "BaAuF4", "space_group": "I4/mcm", "property": "band gap", "method": {"name": "HSE06, without phonons or spin–orbit coupling, but for the values that name the coupling", "program": "dft", "known_error": "We have no test on such magnets, and in our tests on 44 magnetic insulators of 3d metals HSE06 missed the measured gap by 0.7 eV on average."}, "notes": ["Whether the gap is direct is judged in the zone of the magnetic cell, which is twice as large as the crystal's primitive cell and folds its bands.", "That is with the moments along c, and is only an estimate, since a magnet's band edges may be other states in the two methods.", "The remaining notes are on the crystal's structure and ground state.", "r²SCAN can choose the wrong magnetic order, or give one to a crystal that really has none."], "structure": {"cell": {"a": 6.178, "c": 11.395}, "sites": [["Ba", "4a", 0, 0, 0.25], ["Au", "4d", 0, 0.5, 0], ["F", "16l", 0.1732, 0.6732, 0.1288]], "relaxed_in": "r²SCAN", "starting_structure": "a calculated one from the Alexandria database"}, "values": {"band_gap_eV": 2.99, "gap_type": "indirect", "least_direct_gap_eV": 3.07, "band_gap_with_spin_orbit_eV": 2.86, "sizes_of_the_largest_moments_within_atomic_spheres_μB": {"Au": 0.61}}, "ground_state": {"method": "r²SCAN", "program": "dft", "energy_above_hull_meV_per_atom": 71, "band_gap_eV": 1.44, "band_gap_with_spin_orbit_eV": 1.32, "magnetic_order": "antiferromagnetic"}, "notes_on_the_results": {"notes": ["The gap with spin–orbit coupling is HSE06's, less the 0.13 eV that the coupling takes from the gap in r²SCAN on this structure."]}, "run_times": {"this_property": ["HSE06 single point with band energies (24 atoms, 18 k-points, bands at 5 k-points, spin-polarised): 49 s on 16 vCPUs (AMD EPYC)."]}}